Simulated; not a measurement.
{"formula": "Cu4Au3Ga", "space_group": "Immm", "property": "electric field gradients and quadrupole couplings", "method": {"name": "r²SCAN", "program": "dft", "known_error": "These runs use's own PAW data, which differ from the ground state's."}, "notes": ["The gradients are for atoms at rest. Vzz is the tensor's principal value of largest size. A coupling is the size of eQVzz/h, for the isotope's tabulated quadrupole moment Q (Stone, IAEA, INDC(NDS)-0833, 2021). A site's number counts its element's sites in the structure's order.", "Spin–orbit coupling is left out, which can move the gradients at and beside Au. In our tests it moved some heavy elements' by next to nothing, and Bi's in Bi₂Se₃ by over half."], "caution": "Some of these results are doubtful; see the notes after them.", "structure": {"cell": {"a": 3.679, "b": 3.932, "c": 15.778}, "sites": [["Cu", "4i", 0, 0, 0.2466], ["Cu", "4j", 0.5, 0, 0.1352], ["Au", "2a", 0, 0, 0], ["Au", "4j", 0.5, 0, 0.3663], ["Ga", "2c", 0.5, 0.5, 0]], "relaxed_in": "r²SCAN", "starting_structure": "a calculated one from the Alexandria database"}, "values": {"sites": {"Cu1": {"Vzz_1e21_V_per_m2": 0.63, "asymmetry": 0.87, "isotope": "63Cu", "quadrupole_coupling_size_MHz": 3.35, "highest_NQR_line_MHz": 1.88}, "Cu2": {"Vzz_1e21_V_per_m2": 1.46, "asymmetry": 0.77, "isotope": "63Cu", "quadrupole_coupling_size_MHz": 7.75, "highest_NQR_line_MHz": 4.24}, "Au1": {"Vzz_1e21_V_per_m2": -12.2, "asymmetry": 0.57, "Vzz_axis": "along c", "isotope": "197Au", "quadrupole_coupling_size_MHz": 161, "highest_NQR_line_MHz": 84.8}, "Au2": {"Vzz_1e21_V_per_m2": -6.43, "asymmetry": 0.56, "Vzz_axis": "along b", "isotope": "197Au", "quadrupole_coupling_size_MHz": 85.0, "highest_NQR_line_MHz": 44.7}, "Ga": {"Vzz_1e21_V_per_m2": 2.2, "asymmetry": 0.43, "isotope": "69Ga", "quadrupole_coupling_size_MHz": 9.09, "highest_NQR_line_MHz": 4.68}}}, "ground_state": {"method": "r²SCAN", "program": "dft", "energy_above_hull_meV_per_atom": 27, "magnetic_order": "none"}, "notes_on_the_results": {"notes": ["By Löwdin's projections in the DFT code, Au1's d orbitals hold 9.66 electrons, and dxy + dx²−y² − (dxz + dyz)/2 − dz² is −0.07, with z along the axis of Vzz; Au2's d orbitals hold 9.71 electrons, and dxy + dx²−y² − (dxz + dyz)/2 − dz² is −0.02, with z along the axis of Vzz. These counts move charge from anions to cations, so they compare only between sites with like neighbours, and to about 0.03 electron. A positive imbalance makes Vzz more positive, but uneven p orbitals, which aren't counted, often outweigh it.", "The gradient at Au1 and Au2 is less sure than the known error says. Those of linear gold(I) were 11 to 38% too small, and those of square-planar gold(III) up to 1.9 mm/s off, most of all where the measured one is near zero.", "At Cu1, Cu2 and Ga, a coarser mesh of k-points may change the gradient by up to a quarter, or by 0.04 × 10²¹ V/m² where it is small.", "Where the asymmetry is near 1, Vzz's sign and axis say little."]}, "run_times": {"this_property": ["r²SCAN single point with electric field gradients (8 atoms, 3,456 k-points): 76 s on 4 vCPUs (Intel Xeon).", "r²SCAN single point with electric field gradients on a coarser k-mesh as a check (8 atoms, 1,600 k-points): 36 s on 4 vCPUs (Intel Xeon).", "r²SCAN single point (8 atoms, 800 k-points): 67 s on 4 vCPUs (Intel Xeon).", "Together these used 12 vCPU-minutes."]}}